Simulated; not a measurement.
{"series": "Permittivity and gap: perovskite CaTiO₃ with 4 M for Ca and 4 Sc for Ti in 8 formula units, with its cations in a quasi-random order, stress-free", "what_changes": "M", "about": "These values are gathered from the members' own records, and the series may have further members that aren't given here. A pair of members is compared in the methods that have both. The methods disagree on it if two put it in opposite orders, each by more than any stated margin, and it's otherwise too close to tell if one is within that margin. Signs are counted likewise. A percentage is null where the mean size is within the margin. Agreement between methods doesn't show that they're right.", "quantities": [{"quantity": "1000 over the mean static permittivity", "methods_and_checks": ["DFT in VASP at 0 K, in small ordered cells, from structures that the learned potential PET-MAD proposed. Each functional has its own relaxations. A ferroelectric cell's permittivity is that of one frozen domain. So a dopant or strain that makes it more polar can lower it here, and yet raise it at room temperature, by bringing the Curie point nearer. No such permittivity has a check against measurements. Of the checks against measurements that bear on such cells, r²SCAN+rVV10 passed 2 and missed 3, as the members' records say. It missed the check of changes with doping and alloying. A doped cell is one arrangement in one shape of cell, either of which can decide the sign of a change. Undoped CaTiO₃'s permittivity in r²SCAN+rVV10 is about 290 to 590 along its axes, against a measured 170 at room temperature (quoted by Železný and others)."], "members": [{"member": "Bi", "note": "As the cell repeats, its added Bi and Sc atoms form an endless network of sites under 4 Å apart. By formal charges, its ions' shifts give a polarisation in µC/cm² of 47.8 in r²SCAN+rVV10, 53.7 in PBEsol and 48.3 in the LDA. Its own record lists a doubt.", "r²SCAN+rVV10": 19.9, "PBEsol": 22.5, "LDA": 20.3}, {"member": "La", "note": "As the cell repeats, its added La and Sc atoms form an endless network of sites under 4 Å apart. By formal charges, its ions' shifts give a polarisation in µC/cm² of 4.9 in r²SCAN+rVV10, 6.2 in PBEsol and 3.7 in the LDA. Its own record lists a doubt.", "r²SCAN+rVV10": 11.2, "PBEsol": 17.6, "LDA": 9.1}], "agreement": {"margin": 0.4, "all methods": {"on_each_member's_sign": {"agree": 2, "disagree": 0}, "on_each_pair's_order": {"agree": 1, "disagree": 0}}, "PBEsol against r²SCAN+rVV10": {"on_each_member's_sign": {"agree": 2, "disagree": 0}, "on_each_pair's_order": {"agree": 1, "disagree": 0}, "mean_difference": 4.5, "mean_absolute_difference_as_percent_of_the_mean_size": 28.9, "mean_absolute_difference_in_changes_between_members_as_percent_of_their_mean_size": 43.7}, "LDA against r²SCAN+rVV10": {"on_each_member's_sign": {"agree": 2, "disagree": 0}, "on_each_pair's_order": {"agree": 1, "disagree": 0}, "mean_difference": -0.85, "mean_absolute_difference_as_percent_of_the_mean_size": 8.0, "mean_absolute_difference_in_changes_between_members_as_percent_of_their_mean_size": 28.7}}}, {"quantity": "the permittivity between fields of ±1 MV/cm along the most polarisable axis", "methods_and_checks": ["DFT in VASP at 0 K, in small ordered cells, from structures that the learned potential PET-MAD proposed. Each functional has its own relaxations. Of the checks against measurements that bear on such cells, r²SCAN+rVV10 passed none and missed 1, as the members' records say. A doped cell is one arrangement in one shape of cell, either of which can decide the sign of a change."], "members": [{"member": "Bi", "note": "As the cell repeats, its added Bi and Sc atoms form an endless network of sites under 4 Å apart. Its own record lists a doubt.", "r²SCAN+rVV10": 50.0, "PBEsol": 52.1, "LDA": 57.0}, {"member": "La", "note": "As the cell repeats, its added La and Sc atoms form an endless network of sites under 4 Å apart. The field switches it in r²SCAN+rVV10 and PBEsol. Its own record lists a doubt.", "r²SCAN+rVV10": 84.4, "PBEsol": 90.0, "LDA": 76.2}], "agreement": {"margin": 2.3, "all methods": {"on_each_member's_sign": {"agree": 2, "disagree": 0}, "on_each_pair's_order": {"agree": 1, "disagree": 0}}, "PBEsol against r²SCAN+rVV10": {"on_each_member's_sign": {"agree": 2, "disagree": 0}, "on_each_pair's_order": {"agree": 1, "disagree": 0}, "mean_difference": 3.85, "mean_absolute_difference_as_percent_of_the_mean_size": 5.7, "mean_absolute_difference_in_changes_between_members_as_percent_of_their_mean_size": 10.2}, "LDA against r²SCAN+rVV10": {"on_each_member's_sign": {"agree": 2, "disagree": 0}, "on_each_pair's_order": {"agree": 1, "disagree": 0}, "mean_difference": -0.6, "mean_absolute_difference_as_percent_of_the_mean_size": 11.3, "mean_absolute_difference_in_changes_between_members_as_percent_of_their_mean_size": 44.2}}}, {"quantity": "the gap, in eV", "methods_and_checks": ["DFT in VASP at 0 K, in small ordered cells, from structures that the learned potential PET-MAD proposed. Each functional has its own relaxations, but for the hybrids and any G₀W₀, which are on the r²SCAN+rVV10 structures. Of the checks against measurements that bear on such cells, HSE06 passed 1 and missed none, as the members' records say. A doped cell is one arrangement in one shape of cell, either of which can decide the sign of a change."], "members": [{"member": "Bi", "note": "As the cell repeats, its added Bi and Sc atoms form an endless network of sites under 4 Å apart. Its own record lists a doubt.", "r²SCAN+rVV10": 2.94, "PBEsol": 2.6, "LDA": 2.46, "HSE06": 3.91, "dielectric-dependent hybrid": 3.98}, {"member": "La", "note": "As the cell repeats, its added La and Sc atoms form an endless network of sites under 4 Å apart. Its own record lists a doubt.", "r²SCAN+rVV10": 2.9, "PBEsol": 2.55, "LDA": 2.42, "HSE06": 4.09, "dielectric-dependent hybrid": 4.21}], "agreement": {"margin": 0.02, "all methods": {"on_each_member's_sign": {"agree": 2, "disagree": 0}, "on_each_pair's_order": {"agree": 0, "disagree": 1}}, "PBEsol against r²SCAN+rVV10": {"on_each_member's_sign": {"agree": 2, "disagree": 0}, "on_each_pair's_order": {"agree": 1, "disagree": 0}, "mean_difference": -0.345, "mean_absolute_difference_as_percent_of_the_mean_size": 11.8, "mean_absolute_difference_in_changes_between_members_as_percent_of_their_mean_size": 25.0}, "LDA against r²SCAN+rVV10": {"on_each_member's_sign": {"agree": 2, "disagree": 0}, "on_each_pair's_order": {"agree": 1, "disagree": 0}, "mean_difference": -0.48, "mean_absolute_difference_as_percent_of_the_mean_size": 16.4, "mean_absolute_difference_in_changes_between_members_as_percent_of_their_mean_size": 0.0}, "HSE06 against r²SCAN+rVV10": {"on_each_member's_sign": {"agree": 2, "disagree": 0}, "on_each_pair's_order": {"agree": 0, "disagree": 1}, "mean_difference": 1.08, "mean_absolute_difference_as_percent_of_the_mean_size": 37.0, "mean_absolute_difference_in_changes_between_members_as_percent_of_their_mean_size": 550.0}, "dielectric-dependent hybrid against r²SCAN+rVV10": {"on_each_member's_sign": {"agree": 2, "disagree": 0}, "on_each_pair's_order": {"agree": 0, "disagree": 1}, "mean_difference": 1.18, "mean_absolute_difference_as_percent_of_the_mean_size": 40.2, "mean_absolute_difference_in_changes_between_members_as_percent_of_their_mean_size": 675.0}}}]}